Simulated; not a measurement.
{"formula": "C11H14ClN3O2S", "space_group": "P-1", "property": "electric field gradients and quadrupole couplings", "method": {"name": "r²SCAN+rVV10", "program": "dft", "known_error": "In our tests on 74 crystals, 83 quadrupole couplings of various elements lay typically 10% from the measured ones, and within 25% four times in five, though small ones can be far off."}, "notes": ["The gradients are for atoms at rest. Vzz is the tensor's principal value of largest size. A coupling is the size of eQVzz/h, for the isotope's tabulated quadrupole moment Q (Stone, IAEA, INDC(NDS)-0833, 2021). A site's number counts its element's sites in the structure's order.", "Our tests had no ²H, and no ¹⁴N in a molecule. Where water or a CH₃, NH₃ or NH₄ group turns, a measured coupling is an average, and can be far smaller.", "The remaining notes are on the crystal's structure and ground state.", "In a crystal of molecules, the gap in r²SCAN+rVV10 was typically 35 to 45% narrower than by G₀W₀ in our tests."], "caution": "Some of these results are doubtful; see the notes after them.", "structure": {"cell": {"a": 6.782, "b": 6.831, "c": 14.586, "alpha": 98.56, "beta": 93.57, "gamma": 111.61}, "sites": [["C", "2i", -0.0335, 0.4498, 0.2335], ["C", "2i", -0.0122, 0.4236, 0.1389], ["C", "2i", 0.1512, 0.5464, 0.2968], ["C", "2i", 0.2037, 0.0167, 0.1701], ["C", "2i", 0.1891, 0.4944, 0.1083], ["C", "2i", 0.2687, 0.0112, 0.0721], ["C", "2i", 0.357, 0.6188, 0.2686], ["C", "2i", 0.372, 0.5926, 0.1727], ["C", "2i", 0.3992, 0.1256, 0.2426], ["C", "2i", 0.4497, 0.7063, 0.4209], ["C", "2i", 0.4899, 0.2129, 0.41], ["H", "2i", 0.1539, 0.6533, 0.912], ["H", "2i", 0.1299, 0.8633, 0.6047], ["H", "2i", 0.0966, 0.103, 0.179], ["H", "2i", 0.188, 0.6034, 0.7417], ["H", "2i", 0.1159, 0.8543, 0.1816], ["H", "2i", 0.1915, 0.1001, 0.6454], ["H", "2i", 0.1295, 0.9366, 0.0188], ["H", "2i", 0.1805, 0.0865, 0.3465], ["H", "2i", 0.2048, 0.4731, 0.0344], ["H", "2i", 0.257, 0.1438, 0.5017], ["H", "2i", 0.3567, 0.173, 0.0598], ["H", "2i", 0.3719, 0.9212, 0.0615], ["H", "2i", 0.4858, 0.2894, 0.232], ["H", "2i", 0.4906, 0.9578, 0.7648], ["O", "2i", 0.0706, 0.9739, 0.6111], ["O", "2i", 0.3156, 0.7149, 0.5958], ["N", "2i", 0.3388, 0.1314, 0.3365], ["N", "2i", 0.4165, 0.2134, 0.4971], ["N", "2i", 0.4766, 0.2923, 0.6601], ["S", "2i", 0.1716, 0.5968, 0.4181], ["Cl", "2i", 0.3774, 0.3147, 0.8644]], "relaxed_in": "r²SCAN+rVV10", "starting_structure": "a measured one from the Crystallography Open Database"}, "values": {"sites": {"C1": {"Vzz_1e21_V_per_m2": 2.65, "asymmetry": 0.32}, "C2": {"Vzz_1e21_V_per_m2": 2.45, "asymmetry": 0.12}, "C3": {"Vzz_1e21_V_per_m2": -2.24, "asymmetry": 0.12}, "C4": {"Vzz_1e21_V_per_m2": -0.76, "asymmetry": 0.8}, "C5": {"Vzz_1e21_V_per_m2": 2.2, "asymmetry": 0.31}, "C6": {"Vzz_1e21_V_per_m2": 0.51, "asymmetry": 0.18}, "C7": {"Vzz_1e21_V_per_m2": -1.7, "asymmetry": 0.52}, "C8": {"Vzz_1e21_V_per_m2": 3.26, "asymmetry": 0.88}, "C9": {"Vzz_1e21_V_per_m2": 3.11, "asymmetry": 0.07}, "C10": {"Vzz_1e21_V_per_m2": -1.35, "asymmetry": 0.86}, "C11": {"Vzz_1e21_V_per_m2": 2.15, "asymmetry": 0.86}, "H1": {"Vzz_1e21_V_per_m2": 2.9, "asymmetry": 0.07, "isotope": "2H", "quadrupole_coupling_size_MHz": 0.201, "highest_NQR_line_MHz": 0.154}, "H2": {"Vzz_1e21_V_per_m2": 3.79, "asymmetry": 0.11, "isotope": "2H", "quadrupole_coupling_size_MHz": 0.262, "highest_NQR_line_MHz": 0.204}, "H3": {"Vzz_1e21_V_per_m2": 2.71, "asymmetry": 0.03, "isotope": "2H", "quadrupole_coupling_size_MHz": 0.187, "highest_NQR_line_MHz": 0.142}, "H4": {"Vzz_1e21_V_per_m2": 2.88, "asymmetry": 0.07, "isotope": "2H", "quadrupole_coupling_size_MHz": 0.199, "highest_NQR_line_MHz": 0.152}, "H5": {"Vzz_1e21_V_per_m2": 2.72, "asymmetry": 0.03, "isotope": "2H", "quadrupole_coupling_size_MHz": 0.188, "highest_NQR_line_MHz": 0.142}, "H6": {"Vzz_1e21_V_per_m2": 3.38, "asymmetry": 0.11, "isotope": "2H", "quadrupole_coupling_size_MHz": 0.233, "highest_NQR_line_MHz": 0.182}, "H7": {"Vzz_1e21_V_per_m2": 2.83, "asymmetry": 0.02, "isotope": "2H", "quadrupole_coupling_size_MHz": 0.195, "highest_NQR_line_MHz": 0.147}, "H8": {"Vzz_1e21_V_per_m2": 2.72, "asymmetry": 0.24, "isotope": "2H", "quadrupole_coupling_size_MHz": 0.188, "highest_NQR_line_MHz": 0.153}, "H9": {"Vzz_1e21_V_per_m2": 2.89, "asymmetry": 0.07, "isotope": "2H", "quadrupole_coupling_size_MHz": 0.2, "highest_NQR_line_MHz": 0.153}, "H10": {"Vzz_1e21_V_per_m2": 3.21, "asymmetry": 0.2, "isotope": "2H", "quadrupole_coupling_size_MHz": 0.222, "highest_NQR_line_MHz": 0.177}, "H11": {"Vzz_1e21_V_per_m2": 2.78, "asymmetry": 0.02, "isotope": "2H", "quadrupole_coupling_size_MHz": 0.192, "highest_NQR_line_MHz": 0.145}, "H12": {"Vzz_1e21_V_per_m2": 2.78, "asymmetry": 0.03, "isotope": "2H", "quadrupole_coupling_size_MHz": 0.192, "highest_NQR_line_MHz": 0.145}, "H13": {"Vzz_1e21_V_per_m2": 2.67, "asymmetry": 0.05, "isotope": "2H", "quadrupole_coupling_size_MHz": 0.185, "highest_NQR_line_MHz": 0.141}, "H14": {"Vzz_1e21_V_per_m2": 2.65, "asymmetry": 0.06, "isotope": "2H", "quadrupole_coupling_size_MHz": 0.183, "highest_NQR_line_MHz": 0.14}, "O1": {"Vzz_1e21_V_per_m2": -13.3, "asymmetry": 0.82, "isotope": "17O", "quadrupole_coupling_size_MHz": 8.23, "highest_NQR_line_MHz": 2.24}, "O2": {"Vzz_1e21_V_per_m2": -12.6, "asymmetry": 0.72, "isotope": "17O", "quadrupole_coupling_size_MHz": 7.83, "highest_NQR_line_MHz": 2.17}, "N1": {"Vzz_1e21_V_per_m2": -7.6, "asymmetry": 0.39, "isotope": "14N", "quadrupole_coupling_size_MHz": 3.75, "highest_NQR_line_MHz": 3.18}, "N2": {"Vzz_1e21_V_per_m2": -8.22, "asymmetry": 0.27, "isotope": "14N", "quadrupole_coupling_size_MHz": 4.06, "highest_NQR_line_MHz": 3.32}, "N3": {"Vzz_1e21_V_per_m2": -6.11, "asymmetry": 0.68, "isotope": "14N", "quadrupole_coupling_size_MHz": 3.02, "highest_NQR_line_MHz": 2.78}, "S": {"Vzz_1e21_V_per_m2": 18.4, "asymmetry": 0.81, "isotope": "33S", "quadrupole_coupling_size_MHz": 30.8, "highest_NQR_line_MHz": 17.0}, "Cl": {"Vzz_1e21_V_per_m2": 35.0, "asymmetry": 0.14, "Vzz_axis": "towards a neighbouring C", "isotope": "35Cl", "quadrupole_coupling_size_MHz": 69.1, "highest_NQR_line_MHz": 34.7}}}, "ground_state": {"method": "r²SCAN+rVV10", "program": "dft", "energy_above_hull_meV_per_atom": 183, "magnetic_order": "none"}, "notes_on_the_results": {"notes": ["By Löwdin's projections, Cl's p orbital along the axis of Vzz holds 1.28 electrons, and the two across it 1.94 each on average. These counts move charge from anions to cations, so they compare only between sites with like neighbours, and to about 0.03 electron. In our tests such counts followed large changes of a gradient, but not always those of about 10%.", "Where the asymmetry is near 1, Vzz's sign and axis say little.", "The remaining notes are on the crystal's structure and ground state.", "Its volume ends 8% smaller than in the measured structure from which it began. The calculation leaves out thermal and zero-point expansion."]}, "run_times": {"this_property": ["r²SCAN+rVV10 single point with electric field gradients (64 atoms, 72 k-points): 32 s on 16 vCPUs (Intel Xeon).", "r²SCAN+rVV10 single point (64 atoms, 72 k-points): 50 s on 16 vCPUs (Intel Xeon).", "Together these used 22 vCPU-minutes."]}}